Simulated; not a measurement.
{"reaction": "Co2(CO)8 → 2 Co(CO)4", "what": "Splitting the dimer of tetracarbonylcobalt, in the gas", "ligands": {"CO": "carbonyl"}, "about": "Each species is calculated as one uncharged molecule in vacuum, in its lowest form found, whatever its form in a real solid, liquid or vapour. Molecules are chosen to fill series, and some have never been made.", "series": ["Splitting the dimer of M(CO)4, in the gas"], "method": {"program": "The DFT code, in Gaussian basis sets, with all electrons and scalar relativity (X2C).", "structures": "Shapes, conformers and spins were searched with the learned potential OrbMol-v2. The lowest few of each spin were then relaxed in PBE0-D3(BJ), which also gave the harmonic vibrations. That used x2c-TZVPPall on C and H, and the energies' basis on other atoms.", "energies": "Single points on those structures, each with a search for lower electronic states, in x2c-TZVPPall (quadruple zeta from K on) with added diffuse functions, and with no counterpoise correction. Open shells are unrestricted, and so is a singlet where that lowers it. Each species has the spin that is lowest in ωB97M-V, which is the main method. ωB97M(2) is a double hybrid. Its second-order term can fail badly for a partly filled d shell, above all in the first row.", "CCSD(T)": "On restricted Hartree–Fock orbitals, in x2c-TZVPPall, plus MP2's change on going to x2c-QZVPPall with added diffuse functions. Hf to Hg instead have cc-pwCVTZ-PP and cc-pwCVQZ-PP, with core potentials. The valence is correlated, with any shells just under it, and the rest is frozen. It isn't extrapolated to a complete basis.", "thermal_terms": "An ideal gas at 1 bar, of rigid rotors with PBE0-D3(BJ)'s unscaled harmonic vibrations. The entropy of modes under about 100 cm⁻¹ is damped by Grimme's formula. Only one conformer counts, so entropies and free energies of floppy molecules are rough. All the methods share these terms, and the spin–orbit shift.", "charges_and_bond_orders": "Intrinsic charges and spin populations come from the DFT code's own form of intrinsic atomic orbitals, and bond orders are Wiberg–Mayer indices in similar orbitals.", "spin_orbit_coupling": "Only degenerate radicals' first-order lowering is counted, from their PBE0 orbitals, or for a free atom from the DFT code's built-in PBE atom."}, "check_against_measurements": "This reaction counts as unchecked, as the check had too few cases like it. On 20 measured enthalpies of splitting dimers (halides of Li, Na, K, Al, Ga, In, Sn and Fe, and Al2Me6), ωB97M-V is off by a mean of 5 kJ/mol (3.1%), and passes the marks that were set beforehand.", "check_of_the_search": "Of 139 random reactions that were searched again, with 2.5 times the effort and other random starts, 0 of 263 species and 2 of 32 saddles came out over 4 kJ/mol lower. The largest fall in a barrier was 41 kJ/mol (13%). The reaction enthalpies moved by a mean of 0.1 kJ/mol (0.04%). That leaves out 1 whose repeat hadn't ended.", "doubts": ["Some of these results are doubtful; see the notes after them."], "products_less_reactants": {"enthalpy_at_298_K_kJ_per_mol": {"ωB97M-V": 59.0, "PBE0-D3(BJ)": 83.8, "r²SCAN-D4": 121.9, "ωB97M(2)": 242.6, "CCSD(T)": 122.2}, "agreement": "The 5 values agree on its sign. They span 184 kJ/mol, or 311% of ωB97M-V's.", "its_parts_kJ_per_mol": {"ωB97M-V electronic energy": 69.5, "spin–orbit shift": 0.0, "PBE0-D3(BJ) zero-point energy": -12.1, "heating to 298 K": 1.6}, "PBE0-D3(BJ)_entropy_at_298_K_J_per_mol_K": 219, "ωB97M-V_Gibbs_energy_at_1_bar_kJ_per_mol": {"298 K": -6, "500 K": -53, "700 K": -99}, "D3(BJ)_dispersion's_part_of_PBE0's_value_kJ_per_mol": 33.0}, "ceilings_on_the_rate": {"method": "A rough ceiling, as no path was searched: the equilibrium constant, times the rate at which the two products would rejoin if every collision of hard spheres 5 Å across did so, and at most kT/h. A barrier to rejoining, a change of spin or the need to line up makes the real rate lower, perhaps by powers of ten. It's the forward rate alone, in the high-pressure limit, so a small molecule at a reactor's pressure can be far slower, and a surface far faster. The rates aren't checked against measurements, and an error of 10 kJ/mol changes one 8-fold at 300 °C. The methods share their entropies, whose error can be tenfold too, and isn't in the spread.", "200 °C": {"log10_of_the_rate_per_s": {"ωB97M-V": 13.0, "PBE0-D3(BJ)": 11.7, "r²SCAN-D4": 7.5, "ωB97M(2)": -5.8, "CCSD(T)": 7.5}, "spread_across_methods_in_powers_of_ten": 18.8, "at the cap that kT/h sets": ["ωB97M-V"]}, "300 °C": {"log10_of_the_rate_per_s": {"ωB97M-V": 13.1, "PBE0-D3(BJ)": 13.1, "r²SCAN-D4": 9.9, "ωB97M(2)": -1.1, "CCSD(T)": 9.9}, "spread_across_methods_in_powers_of_ten": 14.2, "at the cap that kT/h sets": ["ωB97M-V", "PBE0-D3(BJ)"]}, "400 °C": {"log10_of_the_rate_per_s": {"ωB97M-V": 13.1, "PBE0-D3(BJ)": 13.1, "r²SCAN-D4": 11.6, "ωB97M(2)": 2.2, "CCSD(T)": 11.5}, "spread_across_methods_in_powers_of_ten": 10.9, "at the cap that kT/h sets": ["ωB97M-V", "PBE0-D3(BJ)"]}}, "species": [{"species": "Co2(CO)8", "name": "dicobalt octacarbonyl", "formula": "C8Co2O8", "spin": "singlet", "spins_tried": ["singlet", "triplet"], "starts_relaxed": {"by the learned potential": 98, "by DFT, until clearly higher": 6}, "in_PBE0-D3(BJ)": {"bonds_to_the_centre": [{"ligand": "CO", "count": 8, "distances_Å": {"Co–C": 1.768}, "bond_order": 0.7, "relaxed_force_constant_N_per_m": 302, "ligand's_intrinsic_charge_e": -0.16}], "angles_degrees": {"C–Co–C": [97, 116, 155]}, "distance_between_the_centres_Å": 2.583, "bond_order_between_the_centres": 0.18, "centre's_charge_e": {"intrinsic": 0.57, "Bader": 0.55}, "dipole_moment_D": 0.0, "highest_filled_level_eV": -7.13, "orbital_gap_eV": 4.78, "zero_point_energy_kJ_per_mol": 181.5, "entropy_at_298_K_J_per_mol_K": 600, "strongest_harmonic_infrared_bands_[cm⁻¹,km/mol]": [[576, 440], [587, 157], [2100, 667], [2140, 3523], [2156, 1604]], "atoms_Å": "Co 0.000 0.000 0.000; C -1.212 0.127 1.281; O -2.026 0.135 2.077; C -1.143 -0.034 -1.360; O -1.867 -0.108 -2.231; C 0.658 -1.574 0.497; O 1.050 -2.602 0.778; C 1.408 0.526 -0.931; O 2.305 0.795 -1.579; Co 0.661 2.199 1.182; C -0.471 2.756 -0.057; O -1.187 3.194 -0.826; C -0.238 2.828 2.579; O -0.780 3.270 3.474; C 2.046 3.178 0.649; O 2.919 3.837 0.346; C 1.598 0.990 2.070; O 2.232 0.276 2.689"}}, {"species": "Co(CO)4", "name": "tetracarbonylcobalt", "formula": "C4CoO4", "spin": "doublet", "⟨S²⟩_in_ωB97M-V": 0.78, "starts_relaxed": {"by the learned potential": 16, "by DFT, until clearly higher": 2}, "in_PBE0-D3(BJ)": {"bonds_to_the_centre": [{"ligand": "CO", "count": 3, "distances_Å": {"Co–C": 1.809}, "bond_order": 0.68, "relaxed_force_constant_N_per_m": 240, "ligand's_intrinsic_charge_e": -0.17}, {"ligand": "CO", "count": 1, "distances_Å": {"Co–C": 1.819}, "bond_order": 0.69, "relaxed_force_constant_N_per_m": 206, "ligand's_intrinsic_charge_e": -0.15}], "angles_degrees": {"C–Co–C": [98, 99, 118]}, "centre's_charge_e": {"intrinsic": 0.67, "Bader": 0.63}, "centre's_intrinsic_spin_population": 0.98, "dipole_moment_D": 0.36, "highest_filled_level_eV": -7.06, "orbital_gap_eV": 3.74, "zero_point_energy_kJ_per_mol": 84.7, "entropy_at_298_K_J_per_mol_K": 410, "strongest_harmonic_infrared_bands_[cm⁻¹,km/mol]": [[446, 22], [482, 23], [516, 185], [2121, 2592], [2133, 753]], "atoms_Å": "Co 0.000 0.000 0.000; C -1.481 -0.286 1.000; O -2.416 -0.495 1.609; C 1.608 -0.307 0.771; O 2.618 -0.530 1.238; C -0.090 1.251 -1.305; O -0.149 2.009 -2.148; C -0.088 -1.485 -1.046; O -0.144 -2.411 -1.698"}}], "notes_on_the_results": {"doubts": ["ωB97M-V's reaction energy is 63 kJ/mol below CCSD(T)'s 133 (both electronic), so the main value is unsure.", "The reaction energy by ωB97M(2) lies 121 kJ/mol outside the range of ωB97M-V, PBE0-D3(BJ) and r²SCAN-D4. Either side may be wrong, as where one determinant describes a species badly.", "CCSD(T) is unsure for Co2(CO)8, whose T1 diagnostic is 0.051."], "remarks": ["The dimer is held by a bond between its centres, with no bridge."]}, "run_times": ["search over shapes, conformers and spins, with the learned potential OrbMol-v2, 2 runs (9 to 18 atoms): 46 to 792 s each on 4 vCPUs (AMD EPYC).", "PBE0-D3(BJ) relaxations and vibrations, in the DFT code (18 atoms): 1,886 s on 32 vCPUs (AMD EPYC).", "single points in four functionals, with PBE0's charges and bond orders, in the DFT code (18 atoms): 491 s on 16 vCPUs (AMD EPYC).", "PBE0-D3(BJ) relaxations and vibrations, in the DFT code (9 atoms): 779 s on 4 vCPUs (AMD EPYC).", "single points in four functionals, with PBE0's charges and bond orders, in the DFT code (9 atoms): 145 s on 4 vCPUs (AMD EPYC).", "CCSD(T) in a triple-zeta basis, and MP2 in a quadruple-zeta one, in the DFT code (18 atoms): 127 s on one H200.", "CCSD(T) in a triple-zeta basis, and MP2 in a quadruple-zeta one, in the DFT code, in which at least one calculation stopped for want of memory (9 atoms): 637 s on 16 vCPUs (AMD EPYC).", "CCSD(T) in a triple-zeta basis, and MP2 in a quadruple-zeta one, in the DFT code (9 atoms): 1,390 s on 32 vCPUs (AMD EPYC)."]}